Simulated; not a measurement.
{"material": "GaN with Zn on 16.7% of the cation sites and Si on 16.7% of the cation sites, as a (0001) film at 0% biaxial strain", "series": ["GaN with 8 X on cation sites and 8 Si on cation sites, in a cell of 48 formula units, as a film at 0% strain: the element X changes", "GaN with 8 Zn on cation sites and 8 X on cation sites, in a cell of 48 formula units, as a film at 0% strain: the element X changes", "GaN with n Zn on cation sites and n Si on cation sites, in a cell of 48 formula units, as a film at 0% strain: the number n changes", "GaN with 8 Zn on cation sites and 8 Si on cation sites, in a cell of 48 formula units, as a film: the strain changes"], "method": "Plane-wave PAW DFT in our DFT code, with static nuclei, in a neutral periodic cell of 48 formula units, Ga32Zn8Si8N48. Structures were searched with the learned potential PET-MAD, which also proposed the steps, and relaxed on r²SCAN+rVV10's forces at the k-point (¼, ¼, ¼). Values in r²SCAN, PBEsol and LDA are each relaxed again in that functional, on its own lattice, and HSE06's are single points on the r²SCAN+rVV10 structures. Energies, gaps and charges are taken on four k-points that include Γ, after a search for lower electronic states, which also tries spin in the main method, and in the others if the gap is narrow. A gap is between the last filled and the first empty level there, a defect's included. The smooth cutoff is centred at 570 eV, or 510 eV in HSE06. The film is a bulk cell with no surfaces, whose plane is held at this strain from the same composition's stress-free wurtzite phase (positive is tensile). Its height is free. The cations are in one fixed quasi-random arrangement. Coordinations are Hoppe's effective ones, with their weighted bond lengths. The layered structure is the wurtzite's own cell, relaxed with each column's mean buckling held at zero, so it needn't be a minimum. Two cells' levels are lined up by the mean electrostatic potential at their N atoms. There is no vibrational, surface or interface energy.", "known_errors": ["The checks against measurements give mean differences, for r²SCAN+rVV10 unless another method is named. Our marks were set beforehand. A value's is in brackets, and changes between compositions or stresses have to be within 50% of their size, with 80% going the right way.", "The lattice constant a, against AlScN and GaScN films: 0.8% off on 13 values (mark 1%); the changes are 31% off; 9 of 9 go the right way. This met our marks.", "The ratio c/a, against AlScN, AlBN, GaScN and ZnMgO films: 0.9% off on 20 values (mark 1.5%); the changes are 33% off; 12 of 12 go the right way. This met our marks.", "The HSE06 gap, against AlScN, AlBN, AlYN and ZnMgO films: 12% off on 13 values (mark 10%); the changes are 39% off; 7 of 8 go the right way. This missed our marks.", "The dopant's share past which rock salt is lower than wurtzite, against where it first appears in films: 33% off on 4 values (mark 25%). This missed our marks. It's 49% against 35 to 40% in AlScN, 37% against 58% in ZnMgO, and 19% against 30% in AlCrN.", "Other dopants weren't checked, nor the effects of vacancies or strain.", "VASP's r²SCAN+rVV10 differs by 1% on 7 energies (of 339 meV per formula unit on average).", "In undoped crystals, on 33 energies (of 350 meV per formula unit on average), the differences from the RPA are 3% for r²SCAN+rVV10, 5% for r²SCAN, 9% for PBEsol, 6% for LDA and 4% for HSE06.", "A doped cell's stress-free phases are searched twice, the second time harder. So a lower form may remain.", "Another quasi-random arrangement of the dopants changed 36 energies between phases by 5% on average, and 27 meV per formula unit at most."], "energy_over_the_wurtzite_phase_meV_per_formula_unit": {"layered hexagonal (held flat)": {"r²SCAN+rVV10": 561.4, "r²SCAN": 553.3, "PBEsol": 528.7, "LDA": 553.4, "HSE06": 564.1, "methods_agree_on_the_sign": "yes"}}, "lowest_of_these": {"r²SCAN+rVV10": "wurtzite", "r²SCAN": "wurtzite", "PBEsol": "wurtzite", "LDA": "wurtzite", "HSE06": "wurtzite"}, "changes": {"from": "GaN with Zn on 16.7% of the cation sites and Si on 16.7% of the cation sites, stress-free", "the layered hexagonal (held flat) phase's energy over the wurtzite phase's, in meV per formula unit": {"r²SCAN+rVV10": 77.6, "r²SCAN": 63.5, "PBEsol": 80.1, "LDA": 87.2, "HSE06": 79.8, "methods_agree_on_the_sign": "yes"}, "the wurtzite phase's gap, in eV": {"r²SCAN+rVV10": 0.0, "r²SCAN": 0.0, "PBEsol": 0.0, "LDA": 0.0, "HSE06": 0.0, "methods_agree_on_the_sign": "too close to tell"}, "the wurtzite phase's last filled and first empty levels, in eV": {"HSE06": [0.0, 0.0]}}, "phases": {"wurtzite": {"search": "PET-MAD relaxed 17 starts, of which 17 kept this phase, and r²SCAN+rVV10 refined 1.", "r²SCAN+rVV10": {"a_A": 3.148, "c_A": 5.128, "c_over_a": 1.629, "mean_u": 0.3763, "least_and_most_buckling_of_a_column_A": [0.54, 0.77], "volume_per_cation_site_A3": 22.01, "by_element": {"Ga": {"coordination": 3.9, "bond_A": 1.935, "bader_charge_e": 1.67}, "Zn": {"coordination": 3.9, "bond_A": 2.007, "bader_charge_e": 1.12}, "Si": {"coordination": 3.9, "bond_A": 1.772, "bader_charge_e": 3.14}, "N": {"coordination": 3.7, "bond_A": 1.901, "bader_charge_e": -1.83}}, "mean_stress_in_the_plane_GPa": 0.0}, "r²SCAN": {"a_A": 3.155, "c_A": 5.138}, "PBEsol": {"a_A": 3.153, "c_A": 5.138}, "LDA": {"a_A": 3.124, "c_A": 5.094}, "gap_eV": {"r²SCAN+rVV10": 1.73, "r²SCAN": 1.74, "PBEsol": 1.29, "LDA": 1.5, "HSE06": 2.69}}, "layered hexagonal (held flat)": {"r²SCAN+rVV10": {"a_A": 3.148, "c_A": 5.059, "c_over_a": 1.607, "mean_u": 0.5, "least_and_most_buckling_of_a_column_A": [0.0, 0.0], "volume_per_cation_site_A3": 21.71, "by_element": {"Ga": {"coordination": 3.2, "bond_A": 1.857, "bader_charge_e": 1.69}, "Zn": {"coordination": 3.1, "bond_A": 1.917, "bader_charge_e": 1.13}, "Si": {"coordination": 3.5, "bond_A": 1.734, "bader_charge_e": 3.13}, "N": {"coordination": 3.2, "bond_A": 1.834, "bader_charge_e": -1.84}}, "mean_stress_in_the_plane_GPa": -15.4}, "r²SCAN": {"a_A": 3.155, "c_A": 5.127}, "PBEsol": {"a_A": 3.153, "c_A": 5.066}, "LDA": {"a_A": 3.124, "c_A": 5.006}, "gap_eV": {"r²SCAN+rVV10": 1.86, "r²SCAN": 1.85, "PBEsol": 1.34, "LDA": 1.55, "HSE06": 2.71}, "last_filled_and_first_empty_levels'_shifts_from_the_wurtzite_phase_eV": {"HSE06": [-0.09, -0.06]}}}, "r²SCAN+rVV10_structure_of_the_wurtzite_phase": {"cell_A": [[9.445, 0.0, 0.0], [0.0, 10.906, 0.0], [0.0, 0.0, 10.255]], "fractional_positions": {"Ga": "0.9994 0.9929 0.9993; 0.1700 0.2488 0.0007; 0.0026 0.1666 0.2505; 0.0041 0.9967 0.5025; 0.1720 0.2492 0.5039; 0.0028 0.1654 0.7499; 0.1680 0.4172 0.7448; 0.9961 0.6658 0.2464; 0.1695 0.9166 0.2501; 0.0047 0.5007 0.5004; 0.0018 0.6670 0.7486; 0.1696 0.9120 0.7492; 0.3315 0.1643 0.2472; 0.4958 0.4189 0.2505; 0.4949 0.2492 0.5047; 0.3303 0.5019 0.0008; 0.4990 0.7499 0.9952; 0.5019 0.9208 0.2520; 0.5020 0.7539 0.5007; 0.4994 0.9158 0.7522; 0.8351 0.2514 0.9990; 0.6649 0.1696 0.2489; 0.6643 0.0031 0.5023; 0.8351 0.2480 0.5006; 0.6611 0.1703 0.7512; 0.8343 0.4171 0.7477; 0.6673 0.4990 0.9990; 0.8283 0.9182 0.2526; 0.6649 0.4996 0.5005; 0.8342 0.7530 0.5016; 0.6661 0.6655 0.7499; 0.8328 0.9189 0.7529", "Zn": "0.1671 0.4146 0.2513; 0.3364 0.9998 0.9961; 0.3343 0.9999 0.5057; 0.3366 0.1649 0.7534; 0.4981 0.4173 0.7485; 0.3345 0.6683 0.7451; 0.6650 0.0029 0.9980; 0.8269 0.7526 0.9992", "Si": "0.0016 0.5007 0.9999; 0.1707 0.7434 0.9980; 0.1618 0.7488 0.4969; 0.4980 0.2548 0.0007; 0.3346 0.6624 0.2485; 0.3278 0.4987 0.5011; 0.8351 0.4196 0.2474; 0.6676 0.6645 0.2545", "N": "0.9990 0.9960 0.1900; 0.1653 0.2470 0.1865; 0.0028 0.1656 0.4384; 0.1770 0.4240 0.4447; 0.0029 0.9988 0.6893; 0.1621 0.2532 0.6898; 0.0016 0.1646 0.9408; 0.1538 0.4236 0.9440; 0.9817 0.4983 0.1758; 0.1800 0.7382 0.1788; 0.0104 0.6698 0.4361; 0.1615 0.8954 0.4362; 0.9990 0.5016 0.6869; 0.1593 0.7483 0.6654; 0.0195 0.6551 0.9490; 0.1590 0.8913 0.9419; 0.3337 0.9958 0.1925; 0.5007 0.2563 0.1774; 0.3335 0.1714 0.4326; 0.4847 0.4292 0.4392; 0.3318 0.9929 0.6962; 0.5037 0.2507 0.6845; 0.3471 0.1816 0.9511; 0.4972 0.4107 0.9535; 0.3369 0.5146 0.1914; 0.5009 0.7312 0.2019; 0.3172 0.6609 0.4283; 0.5058 0.9134 0.4359; 0.3274 0.5009 0.6680; 0.5071 0.7495 0.6825; 0.3218 0.6691 0.9445; 0.5016 0.9094 0.9377; 0.6673 0.0042 0.1934; 0.8326 0.2677 0.1918; 0.6658 0.1732 0.4358; 0.8381 0.4201 0.4202; 0.6678 0.0030 0.6898; 0.8346 0.2508 0.6893; 0.6554 0.1884 0.9438; 0.8484 0.4266 0.9419; 0.6789 0.5056 0.2001; 0.8171 0.7431 0.2011; 0.6678 0.6643 0.4256; 0.8338 0.9181 0.4412; 0.6744 0.5019 0.6838; 0.8351 0.7494 0.6892; 0.6593 0.6591 0.9379; 0.8364 0.9187 0.9362"}}, "run_times": ["one phase's search with PET-MAD, and its r²SCAN+rVV10 relaxations in our DFT code, 2 runs (96 atoms): 119 to 159 s each on 8 vCPUs (AMD EPYC).", "one phase's r²SCAN+rVV10 relaxations in our DFT code as a clamped film, with starts and steps from PET-MAD (96 atoms): 117 s on 8 vCPUs (Intel Xeon).", "one route's r²SCAN+rVV10 relaxations and elastic bands in our DFT code, with starts and steps from PET-MAD (96 atoms): 699 s on 8 vCPUs (AMD EPYC 9755).", "r²SCAN+rVV10 single points in our DFT code, with a search for lower electronic states and Bader charges (96 atoms): 505 s on 8 vCPUs (AMD EPYC 9755).", "the phases, bands and saddle relaxed again in r²SCAN, in our DFT code, with steps from PET-MAD (96 atoms): 1,033 s on 8 vCPUs (AMD EPYC 9755).", "r²SCAN single points in our DFT code, with a search for lower electronic states (96 atoms): 99 s on 8 vCPUs (AMD EPYC 9755).", "the phases, bands and saddle relaxed again in PBEsol, in our DFT code, with steps from PET-MAD (96 atoms): 861 s on 8 vCPUs (AMD EPYC 9755).", "PBEsol single points in our DFT code, with a search for lower electronic states (96 atoms): 70 s on 8 vCPUs (AMD EPYC 9755).", "the phases, bands and saddle relaxed again in LDA, in our DFT code, with steps from PET-MAD (96 atoms): 620 s on 8 vCPUs (AMD EPYC 9755).", "LDA single points in our DFT code, with a search for lower electronic states (96 atoms): 67 s on 8 vCPUs (AMD EPYC 9755).", "HSE06 single points in our DFT code, with a search for lower electronic states (96 atoms): 31 s on one H100."]}